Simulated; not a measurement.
{"formula": "Pd21Ge8", "space_group": "I4_1/a", "property": "surface energy and work function", "of": {"face": "(1 0 0)", "termination": "half a plane of Pd, with Pd at 0.19 Å and Pd at 0.70 Å beneath it as cut"}, "method": {"name": "r²SCAN on a slab", "program": "dft", "known_error": "In our r²SCAN tests, work functions were 0.2 eV too low on average and up to 0.7 (37 faces of 16 crystals), and five elements' mean surface energies within 21% of measurement; compounds' are untested."}, "notes": ["The surface stress is rough: in our test on one face of a metal, it went from 0.8 to 1.9 N/m with the mesh and the thickness.", "The cut leaves half of one plane on each side, and a face that ends in a whole plane can have very different values.", "The cut breaks 33.3 Pd–Pd (2.74 to 3.08 Å) and 21.2 Pd–Ge (2.53 to 2.81 Å) bonds per nm², for the two new faces together.", "The slab is bare and stoichiometric. A learned potential (PET-OMat) chose its cut and starting positions, from which r²SCAN relaxed it. A reconstruction may have been missed, and no other thickness was tried."], "structure": {"origin_choice": 2, "cell": {"a": 13.143, "c": 10.067}, "sites": [["Pd", "4a", 0, 0.25, 0.125], ["Pd", "16f", 0.0143, 0.03, 0.1359], ["Pd", "16f", 0.0533, 0.3394, 0.7281], ["Pd", "16f", 0.0821, 0.3575, 0.3462], ["Pd", "16f", 0.0911, 0.0032, 0.4274], ["Pd", "16f", 0.2023, 0.4724, 0.1384], ["Ge", "16f", 0.0958, 0.3737, 0.9713], ["Ge", "16f", 0.0968, 0.0468, 0.677]], "relaxed_in": "r²SCAN", "starting_structure": "a calculated one from the Materials Project", "slab": {"atoms": 116, "thickness_A": 13.1, "surface_cell": {"a": 10.07, "b": 13.14, "gamma": 90.0}}}, "values": {"surface_energy_J_per_m2": 1.48, "work_function_eV": 4.66, "tensile_surface_stress_averaged_over_directions_N_per_m": 1.6, "outer_atoms_move_out_from_slab_middle_A": {"Pd": -0.28}}, "ground_state": {"method": "r²SCAN", "program": "dft", "energy_above_hull_meV_per_atom": 0, "magnetic_order": "none"}, "notes_on_the_results": {"notes": ["Another cut of this face gives 1.44 J/m², as the mean of its two sides.", "Another cut of this face gives 1.45 J/m², as the mean of its two sides."]}, "run_times": {"this_property": ["The learned potential PET-OMat, first guess at the structure, which DFT may not use (58 atoms): 12 s on 4 vCPUs (AMD EPYC).", "The learned potential PET-OMat, screening and relaxations of candidate slabs, 6 runs: from 10 s (at most 112 atoms) to 6.3 min (at most 118 atoms, 1 face) on 16 vCPUs, summing to 12 min.", "r²SCAN relaxation in a fixed cell, 2 runs (116 atoms, 16 k-points, cell with vacuum, 5 steps): 12 to 13 s each on one H100 GPU.", "r²SCAN relaxation in a fixed cell, 6 runs (116 atoms, cell with vacuum): from 4.8 min (12 k-points, 5 steps) to 12 min (16 k-points, 6 steps) on 16 vCPUs, summing to 45 min.", "r²SCAN single point, 2 runs: 11 s (58 atoms, 300 k-points) and 11 s (116 atoms, 36 k-points, cell with vacuum) on one H100 GPU.", "r²SCAN single point, 9 runs: from 4.4 min (116 atoms, 30 k-points, cell with vacuum) to 26 min (116 atoms, 36 k-points, cell with vacuum) on 16 vCPUs, summing to 98 min.", "Together these used 41 vCPU-hours and 47 s of an H100.", "These runs were for 8 cuts of its faces together."]}}